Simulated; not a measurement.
{"formula": "CsCo2PuBr8", "space_group": "R-3", "property": "relaxed structure and formation energy", "method": {"name": "r²SCAN+U+rVV10 (U = 2.3 eV on Co)", "program": "dft", "known_error": "On oxides and halides with a U in our tests, it missed measured formation enthalpies by 0.03 eV per atom and volumes by 2% on average."}, "notes": ["A learned potential took the relaxation's first steps, and DFT finished it. No distortion of lower symmetry was looked for, except any that an order of spins or orbitals brings, so the crystal may be unstable against one.", "The values with spin–orbit coupling rest on a further run, with no atom moved and the spins started along c. All the others leave it out. With Pa to Cm we haven't tested the coupling's effect on the formation energy against measurement, and it can differ much between functionals and between programs.", "The hull is built from a list of measured and predicted phases of these elements, in the same method. Most of those were relaxed by a learned potential and then loosely by DFT, which in a few left the potential's cell as it was.", "The energies of the metals with a U, and of O₂, F₂ and Cl₂, each have a shift that is fitted to measured formation enthalpies.", "The density takes Pu's mass number as 244.", "A label such as Br1 counts that element's sites, in the structure's order.", "Our list of phases has no other structure of this formula, so none was compared.", "A partly filled 5f shell has several states in r²SCAN, and a calculation can end in one that is up to 0.1 eV per atom above the lowest, with another gap and another ranking of the magnetic orders.", "The moments on plutonium are the spins alone, without the orbital moment, which opposes the spin and is usually as large or larger. The real moments on plutonium, and their order, may be quite different, or they may vanish. With five 5f electrons plutonium's real moment is about 1 μB at most, and with six it is zero, so a larger spin here doesn't mean a larger real moment.", "Plutonium has no stable isotope, so this crystal is radioactive.", "Its gap is called direct or indirect in the zone of the magnetic cell, which is twice as large as the crystal's primitive cell and folds its bands. r²SCAN puts the filled 5f levels of plutonium too high and the empty ones too low, so the real gap may be much wider than r²SCAN's, as it was by 1.5 to 2 eV in our tests of three dioxides.", "With spin–orbit coupling a gap in r²SCAN+U+rVV10 is usually too narrow, so it needn't be nearer the real one than the gap without.", "r²SCAN+U+rVV10 can choose the wrong magnetic order, or give one to a crystal that really has none."], "caution": "Some of these results are doubtful; see the notes after them.", "values": {"formation_energy_eV_per_atom": -1.291, "energy_above_hull_meV_per_atom": 62, "band_gap_eV": 1.05, "gap_is_direct": false, "least_direct_gap_eV": 1.06, "density_g_per_cm3": 4.82, "volume_Å3_per_atom": 32.52, "magnetic_order": "antiferromagnetic", "kind_of_order_is_decided_in_this_method": true, "net_moment_μB_per_formula_unit": 0.0, "formation_energy_with_spin_orbit_eV_per_atom": -1.278, "band_gap_with_spin_orbit_eV": 0.92, "dimensions_of_bonding": 3, "is_polar": false, "nearest_neighbours_Å": {"Co–Br": 2.34, "Pu–Br": 2.88, "Cs–Br": 3.87}, "neighbours": {"Cs": "12 Br (6 at 3.87 and 6 at 3.92 Å) [CsBr₁₂ cuboctahedron]", "Co": "4 Br (1 at 2.34 and 3 at 2.44 Å) [CoBr₄ tetrahedron]", "Pu": "6 Br at 2.88 Å [PuBr₆ octahedron]", "Br1": "1 Co at 2.34 Å and 3 Cs at 3.92 Å", "Br2": "1 Co at 2.44 Å, 1 Pu at 2.88 Å and 1 Cs at 3.87 Å"}, "lowest_mixture_of_other_formulas": [{"formula": "CsPu2Br7", "space_group": "Pnma", "share_of_atoms": 0.417, "formation_energy_eV_per_atom": -1.999, "structure_is_by_analogy": true}, {"formula": "CoBr2", "space_group": "P-3m1", "share_of_atoms": 0.375, "formation_energy_eV_per_atom": -0.679, "structure_is_from": "the Materials Project"}, {"formula": "CsCoBr3", "space_group": "P6_3/mmc", "share_of_atoms": 0.208, "formation_energy_eV_per_atom": -1.277, "structure_is_by_analogy": true}], "energy_above_that_mixture_meV_per_atom": 62}, "structure": {"cell": {"a": 6.786, "c": 29.356}, "sites": [["Cs", "3a", 0, 0, 0], ["Co", "6c", 0, 0, 0.2522], ["Pu", "3b", 0, 0, 0.5], ["Br", "6c", 0, 0, 0.3319], ["Br", "18f", -0.0134, 0.3367, 0.4426]], "relaxed_in": "r²SCAN+U+rVV10 (U = 2.3 eV on Co)", "before_relaxation": {"source": "a calculated one from the Alexandria database", "space_group": "R-3", "cell": {"a": 6.893, "c": 31.576}, "sites": [["Cs", "3a", 0, 0, 0], ["Co", "6c", 0, 0, 0.2459], ["Pu", "3b", 0, 0, 0.5], ["Br", "6c", 0, 0, 0.3197], ["Br", "18f", 0.0003, 0.3365, 0.4457]]}}, "notes_on_the_results": {"notes": ["Through its 4 Br, Co shares corners with 3 Pu. Through its 6 Br, Pu shares corners with 6 Co. That count leaves out Cs.", "The formation energy is relative to bcc Cs, Co's fitted energy, distorted δ-Pu (not its usual form, antiferromagnetic in r²SCAN+rVV10, unlike the real metal) and solid Br₂.", "In its magnetic order, a distortion strains the crystal by up to 0.3%, which is averaged out in the structure that is given.", "Occupations of the d shells' natural orbitals, out of 1 for each spin, with U = 2.3 eV on Co: Co, majority 1.00 × 5 and minority 0.99 × 2, 0.14, 0.11 × 2.", "The electrons with a U may settle in several states, and this is the lowest that a search found in this cell."]}, "run_times": {"relaxation_and_ground_state": ["The learned potential PET-OMat, first guess at the structure, which DFT may not use (12 atoms): 12 s on 4 vCPUs (AMD EPYC).", "r²SCAN+U+rVV10 single point, 6 runs (12 atoms, spin-polarised): from 52 s (49 k-points, light settings) to 4.5 min (32 k-points) on 4 vCPUs (Intel Xeon), summing to 14 min.", "r²SCAN+U+rVV10 single point, 22 runs (spin-polarised): from 15 s (12 atoms, 64 k-points, light settings) to 3.0 min (24 atoms, 54 k-points) on 16 vCPUs, summing to 22 min.", "r²SCAN+U+rVV10 search for the lowest filling of the orbitals (12 atoms, 16 k-points, spin-polarised, light settings): 6.5 min on 4 vCPUs (Intel Xeon).", "r²SCAN+U+rVV10 search for the lowest filling of the orbitals (24 atoms, 6 k-points, spin-polarised, light settings): 53 s on 16 vCPUs (Intel Xeon).", "r²SCAN+U+rVV10 relaxation, 2 runs (spin-polarised): 4.8 min (12 atoms, 49 k-points, 12 steps) and 14 min (24 atoms, 54 k-points, 6 steps) on 16 vCPUs (Intel Xeon).", "r²SCAN+U+rVV10 single point with band energies, 3 runs (24 atoms, spin-polarised): from 69 s (12 k-points, bands at 13 k-points) to 5.1 min (54 k-points, bands at 84 k-points) on 16 vCPUs, summing to 10 min.", "r²SCAN+U+rVV10+SOC single point with band energies, 2 runs (24 atoms, 12 k-points): 47 min (bands at 13 k-points) and 2.0 h (with a search for the band edges over many further k-points) on 16 vCPUs (Intel Xeon).", "Together these used 60 vCPU-hours."]}}